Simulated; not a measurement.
{"material": "amorphous Al₆₄Na₂₆Si₁₀ oxide", "nominal_atomic_percent": {"Al": 27.95, "Na": 11.35, "O": 56.33, "Si": 4.37}, "how_its_cells_were_made": "The learned potential PET-MAD-S 1.6 cooled 6 melts of about 99 atoms (starting temperature 3300 to 3900 K) at 73 to 86 K/ps, with its pressure corrected to DFT's, to 45% of their starting temperature, and then to 300 K in a few ps. VASP, in r²SCAN+rVV10 without spin, then relaxed each glass's atoms and volume at 0 K. Springs kept the hot anions from pairing. So fast a quench leaves more disorder than a real glass has, and the composition may really crystallise or unmix.", "cell": "Number 6 of 6. One cell's values scatter about the glass's.", "atoms_in_the_cell": {"Al": 28, "Na": 12, "O": 56, "Si": 4}, "structure": {"method": "A learned potential's quench, last relaxed in r²SCAN+rVV10 by our DFT code.", "cubic_cell_side_angstrom": 10.709, "positions_angstrom": {"Al": [[7.01, 0.94, 10.24], [10.33, 6.82, 5.6], [10.23, 4.37, 7.0], [7.08, 3.0, 3.26], [3.49, 7.81, 9.13], [9.51, 3.1, 9.66], [0.68, 7.55, 8.0], [5.21, 5.64, 4.45], [0.91, 2.2, 7.51], [5.67, 1.01, 7.71], [8.78, 4.83, 1.31], [2.27, 0.13, 8.68], [3.75, 4.4, 2.36], [1.67, 2.35, 10.13], [5.54, 10.0, 5.8], [0.94, 10.66, 1.13], [1.06, 4.79, 0.61], [10.59, 10.03, 6.54], [10.67, 8.08, 0.22], [6.66, 10.58, 2.89], [7.18, 3.59, 8.54], [8.65, 9.38, 4.48], [1.73, 2.4, 2.63], [8.57, 9.9, 0.91], [1.83, 5.26, 3.8], [9.89, 4.1, 4.02], [2.4, 4.93, 8.34], [2.33, 7.45, 1.35]], "Na": [[9.76, 0.99, 3.08], [8.82, 6.27, 9.15], [1.36, 9.34, 3.81], [6.57, 7.68, 10.16], [4.3, 3.02, 9.44], [2.91, 7.53, 5.93], [8.03, 7.24, 2.67], [8.48, 1.32, 6.0], [7.37, 7.01, 6.32], [4.22, 10.17, 0.46], [4.5, 2.22, 4.64], [7.56, 3.94, 5.89]], "O": [[9.59, 5.06, 5.45], [7.82, 7.94, 8.24], [3.43, 2.74, 2.61], [7.49, 5.84, 0.58], [6.73, 2.36, 7.37], [5.63, 7.05, 3.5], [1.34, 0.72, 2.67], [9.05, 10.18, 7.33], [7.83, 10.15, 9.69], [8.99, 8.19, 0.65], [2.23, 5.34, 2.0], [3.14, 7.9, 2.91], [1.14, 8.9, 1.35], [2.56, 1.92, 8.54], [3.23, 9.42, 8.55], [6.45, 10.06, 7.44], [4.42, 8.93, 4.96], [5.01, 4.95, 1.38], [7.98, 2.33, 9.83], [7.37, 3.65, 1.6], [4.97, 7.01, 8.59], [1.09, 6.5, 4.67], [10.38, 6.24, 7.39], [8.71, 2.83, 3.91], [0.25, 8.55, 9.3], [9.97, 0.21, 0.86], [7.07, 0.28, 1.14], [8.95, 4.11, 8.31], [6.29, 1.5, 3.42], [6.69, 5.12, 7.65], [1.98, 0.54, 10.51], [6.21, 4.25, 4.15], [1.27, 4.06, 7.37], [4.04, 4.63, 7.87], [10.05, 10.35, 4.89], [8.3, 9.69, 2.76], [4.69, 0.73, 6.3], [6.99, 9.99, 4.8], [3.59, 5.04, 4.05], [1.15, 2.96, 1.06], [0.94, 3.66, 3.76], [8.97, 7.72, 4.9], [0.86, 6.57, 0.47], [10.24, 2.62, 6.49], [0.59, 8.4, 6.45], [1.08, 0.36, 7.32], [5.44, 1.04, 9.47], [0.18, 2.23, 9.2], [3.52, 7.78, 0.14], [9.58, 5.26, 2.73], [2.26, 6.73, 8.29], [2.14, 4.23, 9.96], [9.96, 4.39, 0.1], [5.08, 6.29, 6.06], [6.11, 4.05, 9.91], [5.28, 9.51, 2.51]], "Si": [[4.62, 8.35, 3.43], [7.87, 9.51, 8.18], [6.37, 4.63, 0.65], [5.19, 5.74, 7.6]]}}, "density": {"method": "The volume that VASP's r²SCAN+rVV10 gave after the learned potential's quench.", "known_error": "It was 4% from the measured density (root mean square) in 45 oxide glasses and dense films.", "g_per_cm3": 2.76}, "thermal_conductivity": {"method": "Calculated by the harmonic theory of Allen and Feldman, in r²SCAN+rVV10 without spin, by our plane-wave PAW DFT code. That relaxed the cell's atoms again at its volume, to 0.003 eV/Å, and found its force constants by perturbation theory, at 500 eV and Γ. They were interpolated to 4×4×4 wavevectors, with the long-ranged forces of the Born charges. A mode's diffusivity sums its couplings to the others by the heat flux, and we gave that sum's delta function a Gaussian's standard deviation of 1.3 meV, which is four spacings of the lower half of the modes. The modes have Bose–Einstein statistics, and the structure is frozen at every temperature. Anharmonicity, the long free paths of sound waves, any electrons' heat and a film's interfaces are left out.", "known_error": "It usually reads low, and it failed its check on films. For about 55 bulk oxide glasses at room temperature, it gave a median 0.8 of the measured value, and 0.65 to 1.1 for eight in ten. About a quarter of those were measured as diffusivities, which we multiplied by our own heat capacities. For 19 oxide and nitride films the median was 0.8 too, but that range was 0.5 to 1.6, and it predicted the changes between one laboratory's films no better than assuming none. In–Zn and In–Ga–Zn oxides read 0.45 to 0.75, and no oxide of Hf or Zr could be checked. Other temperatures are nearly unchecked, and the cold values can be much lower still, as Si₃N₄'s was at 100 K.", "at_300_k_w_per_m_k": 1.06, "along_x_y_and_z_at_300_k_w_per_m_k": [0.975, 1.14, 1.07], "by_temperature_w_per_m_k": {"100 K": 0.484, "150 K": 0.706, "200 K": 0.865, "250 K": 0.979, "300 K": 1.06, "400 K": 1.17, "500 K": 1.23, "600 K": 1.27}}, "dielectric_response": {"method": "Perturbation theory in r²SCAN+rVV10 by our DFT code, on a shifted 2×2×2 mesh, with the ions' part from the harmonic modes at Γ. One soft mode can dominate that part in a cell.", "known_error": "These weren't themselves checked against measurements. In 356 oxide cells both constants were a median 2% above those of a method in VASP, whose static constant erred by about 25% against measured oxides. That one was 1.6 to 1.8 times too high for five of nine films with much La or Zr, and only 0.4 to 0.6 of the four highest measured constants, those of Nb₂O₅, SrTa₂O₆, LaLuO₃ and a bismuth borate.", "electronic_dielectric_constant": 2.52, "static_dielectric_constant": 7.13, "mean_born_charges_e": {"Al": 2.56, "Na": 1.09, "O": -1.73, "Si": 2.99}}, "run_times": ["r²SCAN+rVV10 relaxation, perturbation theory with a field and Allen–Feldman sums in our DFT code (100 atoms): 400 s on 16 vCPUs (AMD EPYC)."]}